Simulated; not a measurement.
{"formula": "C10H20O7", "space_group": "P-1", "property": "orbital make-up of the electronic states", "method": {"name": "r²SCAN+rVV10, with Löwdin's projections of the states", "program": "our DFT code", "known_error": "In our tests on 61 crystals, our DFT code and VASP agreed within 0.05 eV on a centre and 1 point on a share nine times in ten, but another choice of orbitals often changes a share by 10 to 60% of itself, and typically moves a centre by 0.1 eV, or by 0.3 for an early metal's d and 0.7 for a metal's p."}, "notes": ["Our DFT code projects the states on free atoms' orbitals, made orthogonal by Löwdin's method, and our own script averages over energy, so counts and shares are approximate.", "A shell's centre is the mean energy of the middle 80% of its filled states, over all its element's atoms, and its marks are the means around their 10% and 90% points. Its count includes its share of the bonds, so a formally empty shell has one too.", "What a shell has below the lowest energy that is counted, as in the 2s bands of N, O and F, is left out, so its count can be short.", "Energies are from the valence-band top, and states are counted down to −12 eV. A shell may have gaps between its marks, so its centre is a mean and needn't be a level. Weight in a distant band can pull a mark far out, and the centre too.", "The shares of the highest filled and the lowest empty state are means over any states that are degenerate with them. Those within 0.3 eV can differ, since a flatter band nearby can outweigh that state.", "The rest of the states lies in shells that aren't named, such as most elements' outer s, or in no orbital, as between the atoms.", "The remaining notes are on the crystal's structure and ground state.", "In a crystal of molecules, the gap in r²SCAN+rVV10 was typically 35 to 45% narrower than by G₀W₀ in our tests."], "values": {"filled_shells": {"C 2p": {"electrons_per_atom": 2.7, "centre_eV": -4.78, "lower_mark_eV": -8.8, "upper_mark_eV": -1.3}, "H 1s": {"electrons_per_atom": 0.6, "centre_eV": -5.32, "lower_mark_eV": -9.3, "upper_mark_eV": -2.0}, "O 2p": {"electrons_per_atom": 4.8, "centre_eV": -3.8, "lower_mark_eV": -8.2, "upper_mark_eV": -0.8}}, "shares_within_0.3_eV_of_the_valence_band_top_percent": {"O 2p": 53, "C 2p": 37, "H 1s": 7, "the rest": 3}, "shares_within_0.3_eV_of_the_conduction_band_bottom_percent": {"H 1s": 49, "C 2p": 16, "O 2p": 2, "the rest": 32}, "shares_of_the_highest_filled_state_percent": {"O 2p": 51, "C 2p": 40, "H 1s": 7, "the rest": 2}, "shares_of_the_lowest_empty_state_percent": {"H 1s": 52, "C 2p": 15, "O 2p": 2, "the rest": 31}}, "structure": {"cell": {"a": 6.463, "b": 8.888, "c": 10.468, "alpha": 72.44, "beta": 81.74, "gamma": 69.1}, "sites": [["C", "2i", 0.0317, 0.204, 0.0127], ["C", "2i", 0.0528, 0.0191, 0.0531], ["C", "2i", 0.1848, 0.2957, 0.4476], ["C", "2i", 0.1866, 0.1176, 0.4729], ["C", "2i", 0.2091, 0.6813, 0.0087], ["C", "2i", 0.293, 0.9051, 0.0716], ["C", "2i", 0.3181, 0.7203, 0.1096], ["C", "2i", 0.3533, 0.3058, 0.5311], ["C", "2i", 0.4163, 0.8178, 0.4839], ["C", "2i", 0.4177, 0.9963, 0.4543], ["H", "2i", 0.0193, 0.3742, 0.4743], ["H", "2i", 0.0396, 0.5909, 0.7482], ["H", "2i", 0.1007, 0.2293, 0.0906], ["H", "2i", 0.0758, 0.1157, 0.4041], ["H", "2i", 0.0874, 0.7495, 0.253], ["H", "2i", 0.1307, 0.2318, 0.9203], ["H", "2i", 0.1226, 0.076, 0.5749], ["H", "2i", 0.1928, 0.9228, 0.8162], ["H", "2i", 0.217, 0.5501, 0.0454], ["H", "2i", 0.2385, 0.4707, 0.2866], ["H", "2i", 0.2513, 0.4446, 0.7326], ["H", "2i", 0.3049, 0.6434, 0.8322], ["H", "2i", 0.3208, 0.1599, 0.7093], ["H", "2i", 0.3065, 0.8139, 0.4155], ["H", "2i", 0.3619, 0.9313, 0.1488], ["H", "2i", 0.3506, 0.7783, 0.586], ["H", "2i", 0.3886, 0.9327, 0.978], ["H", "2i", 0.3598, 0.4335, 0.4985], ["H", "2i", 0.4396, 0.1617, 0.2807], ["H", "2i", 0.4935, 0.6453, 0.1097], ["O", "2i", 0.0619, 0.0209, 0.8192], ["O", "2i", 0.2005, 0.5517, 0.755], ["O", "2i", 0.2311, 0.6661, 0.2434], ["O", "2i", 0.2336, 0.3551, 0.3071], ["O", "2i", 0.2717, 0.2803, 0.6681], ["O", "2i", 0.3416, 0.7033, 0.8866], ["O", "2i", 0.4966, 0.0403, 0.3165]], "relaxed_in": "r²SCAN+rVV10", "starting_structure": "a measured one from the Crystallography Open Database"}, "ground_state": {"method": "r²SCAN+rVV10", "program": "our DFT code", "energy_above_hull_meV_per_atom": 135, "magnetic_order": "none"}, "notes_on_the_results": {"notes": ["The remaining notes are on the crystal's structure and ground state.", "Its volume ends 7% smaller than in the measured structure from which it began. The calculation leaves out thermal and zero-point expansion."]}, "run_times": {"this_property": ["Our DFT code, r²SCAN+rVV10 single point with density of states (74 atoms, 48 k-points, 378-point k-mesh for the density of states): 4.6 min on 16 vCPUs (Intel Xeon)."]}}